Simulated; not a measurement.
{"formula": "ScAg2Sb", "space_group": "P4/mmm", "property": "optical response and colour of a metal", "method": {"name": "r²SCAN", "program": "dft", "known_error": "In our tests on 21 metals, its reflectance near 633 nm missed the measured one by 4 percentage points in the median, but by 19 to 28 in copper, TiN and AuAl₂, and in an earlier test by 38 in VN."}, "notes": ["The spectrum is that of independent particles, without local fields or spin–orbit coupling. The free electrons' damping isn't calculated, but taken as 0.1 eV. The transitions between bands are smeared by 0.1 eV, and their lifetimes, which would smooth peaks and dips, are left out.", "A reflectance is a flat surface's at normal incidence, and the colour is that of its mirror reflection in daylight. They and ε are means over polarisations. The film is free-standing and has that mean ε, and the sunlight is AM1.5G. The sphere is far smaller than the wavelength, and a value for a range is a mean over photon energy. The dip is the lowest clear local minimum from 390 to 750 nm, and its place is only rough.", "r²SCAN puts the filled d bands of Ag too high, so any transitions from them begin too low, in a true metal by some tenths of an eV.", "The lowest plasmon is taken as the first energy at which ε₁ rises through zero with an ε₂ under 2, or under 5 if that zero is sharp. The strongest peak of energy loss can lie far higher. Over 8 eV ε₁ often grazes zero, so the plasmon can be many eV wide, and another zero could have counted. Its energy hasn't been tested against measurement."], "structure": {"cell": {"a": 4.108, "c": 4.803}, "sites": [["Sc", "1a", 0, 0, 0], ["Ag", "2e", 0, 0.5, 0.5], ["Sb", "1c", 0.5, 0.5, 0]], "relaxed_in": "r²SCAN", "starting_structure": "a calculated one from the Alexandria database"}, "values": {"unscreened_plasma_energy_of_free_electrons_eV": 3.95, "least_unscreened_plasma_energy_over_polarisations_eV": 2.65, "polarisation_of_plasmon_and_onset": "across c", "lowest_plasmon_eV": 12.91, "interband_onset_eV": null, "reflectance_percent": {"450 nm": 47, "550 nm": 51, "633 nm": 53, "650 nm": 53}, "permittivity_at_633_nm": {"ε1": 1.1, "ε2": 24}, "dip_in_reflectance": {"wavelength_nm": 430, "reflectance_percent": 46}, "interband_ε2": {"0.5 eV": 28, "0.75 eV": 23, "1 eV": 21, "1.25 eV": 19, "1.5 eV": 23, "2 eV": 24, "3 eV": 14, "5 eV": 7.9}, "colour_CIELAB": {"L*": 77, "a*": 2, "b*": 4, "C*": 5}, "sunlight_absorbed_by_an_opaque_piece_percent": 45, "daylight_through_a_10_nm_film_percent": 24, "width_of_hyperbolic_range_eV": 0.0, "absorption_of_a_small_sphere_in_water_um2_per_um3": {"400 to 700 nm": 16, "700 to 1350 nm": 5.9}, "mean_interband_ε2_from_800_to_2500_nm": 22}, "ground_state": {"method": "r²SCAN", "program": "dft", "energy_above_hull_meV_per_atom": 165, "magnetic_order": "none"}, "notes_on_the_results": {"notes": ["The free electrons' plasma energy is 3.95 eV (4.5 across c and 2.6 along c). The plasmon is given for light polarised across c, where the crystal conducts best. That polarisation's ε₁ first rises through zero at 1.82 eV, but with an ε₂ of 15 that is too damped to count as a plasmon. The lowest zero that is sharp, or has little loss, is the plasmon at 12.91 eV.", "Up to 8 eV, the mean ε₂ of the transitions between bands has a local peak of 25 at 1.7 eV. For light polarised across c, the ε₂ of the transitions between bands is already over 1 at 0.3 eV, the lowest energy that is looked at, so no onset is given. A clear window, in which it stays under 1 just above the plasmon, is looked for only where the plasmon lies under 5 eV.", "At 633 nm, by axis, ε is 0.66 + 15i across c and 1.9 + 42i along c. Depending on the polarisation, it reflects 48% across c and 64% along c, a contrast of 16 points.", "The absorption of a small sphere of it in water has no strong, clear peak between 0.5 and 5 eV, but rises to 64 μm² per μm³ by 5 eV. The sphere's plasmon needs ε₁ near −3.5 and a small ε₂.", "From 2.15 eV to 3.69 eV, ε₁ is negative for one polarisation and positive for another, and that is the widest of several such stretches. But to count as hyperbolic it has to be larger in size than ε₂ in both, and no such range is 0.05 eV wide. Within that stretch it comes nearest at 2.92 eV, where ε is 3.6 + 12i across c and −4.5 + 15i along c."]}, "run_times": {"this_property": ["r²SCAN single point with independent-particle optics (4 atoms, 720 k-points, 180-point k-mesh for the optics, 63 bands, k·p interpolation between the k-points): 54 s on 4 vCPUs (Intel Xeon)."]}}